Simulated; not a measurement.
{"formula": "Hg2GeO4", "space_group": "Fddd", "property": "point defect", "of": {"defect": "Hg on Ge's site"}, "method": {"name": "HSE06 supercell at one k-point, with the atoms held where r²SCAN+rVV10 left them after a search in PBEsol, and corrected for its size", "program": "VASP 6.6.1, with our DFT code for the band gap and the permittivities, and pydefect 0.10.1 for the correction"}, "notes": ["Charges from +4 to −2 were calculated, in a supercell of 56 atoms whose images lie 10.2 Å apart. There, at one mean-value k-point, away from Γ, VASP relaxed 29 defect structures with PBEsol, and then, with r²SCAN+rVV10, the best at each charge that the defect held. A relaxation stops, often at its first step in the second functional, once it is predicted to gain under 4 meV more in the first or 8 meV in the second, and that gain is counted. One that runs out of steps may have up to 50 meV left. The size correction (after Kumagai and Oba) uses a static permittivity of 8.8 to 14.6 by axis.", "VASP then ran HSE06 on seven of the defect's structures and on the perfect cell, with the atoms held. Those are the states that were stable in r²SCAN or might become so, and the hybrid hasn't tested any other charge. The valence-band top is the perfect cell's highest level, moved by r²SCAN's step from its k-point to the true top, and the gap of 2.3 eV is HSE06's by our DFT code. These values leave out spin–orbit coupling, which hardly changes the ground state's gap.", "Only the nearest neighbours are listed, so longer bonds may be left out.", "The remaining notes are on the crystal's structure and ground state.", "The gap in r²SCAN+rVV10 is typically 20 to 30% too narrow, by our tests."], "caution": "Some of these results are doubtful; see the notes after them.", "values": {"host_band_gap_eV": 2.29, "stable_charges": null, "transition_levels": [{"charges": "+3/+1", "above_valence_band_eV": null, "below_conduction_band_eV": null}, {"charges": "+1/-1", "above_valence_band_eV": null, "below_conduction_band_eV": null}, {"charges": "-1/-2", "above_valence_band_eV": 1.64, "below_conduction_band_eV": 0.64}]}, "structure": {"origin_choice": 2, "cell": {"a": 6.639, "b": 10.483, "c": 11.529}, "sites": [["Hg", "16f", 0.125, 0.4512, 0.125], ["Ge", "8a", 0.125, 0.125, 0.125], ["O", "32h", 0.0187, 0.268, 0.4584]], "relaxed_in": "r²SCAN+rVV10", "starting_structure": "a measured one from the Crystallography Open Database"}, "ground_state": {"method": "r²SCAN+rVV10", "program": "our DFT code", "energy_above_hull_meV_per_atom": 18, "magnetic_order": "none"}, "notes_on_the_results": {"notes": ["The study in r²SCAN has these doubts. At a charge of +1, but for the move of the valence-band top to HSE06's, holes are bound hardly more deeply than in the perfect crystal, if at all, and may lie on the host. So that charge isn't counted. Whether a charge more positive than 0 is stable isn't known, since that turns on an energy that this method can't give. The hybrid ran only on its structures, so a level beside a charge of +1 isn't settled here either.", "At a charge of +2 and 0 it was run only without spin, between two states that have spin. So a lower state there may have been missed, and the level that skips it isn't settled.", "A carrier is widely spread in the hybrid. In so small a cell its exchange with itself and the size correction then make its level too deep, so that isn't settled.", "As the Fermi level rises through the gap, the defect's charge seems to go from +3 to +1, then −1, then −2. (+3/+1) isn't settled, and came out 0.25 eV above the valence-band top and 2.04 eV below the conduction-band bottom. It takes more than one electron at once (negative U), and there the charge +2 lies 0.18 eV higher. (+1/−1) isn't settled, and came out 0.99 eV above the valence-band top and 1.30 eV below the conduction-band bottom. It takes more than one electron at once (negative U), and there the charge 0 lies 0.34 eV higher. (−1/−2) lies 1.64 eV above the valence-band top and 0.64 eV below the conduction-band bottom.", "Counting from the valence-band top, the study from r²SCAN+rVV10's energies, in the same gap, has (+2/+1) at 0.51 eV; (+1/0) at 0.67 eV; (0/−1) at 1.16 eV; (−1/−2) at 1.84 eV. Not all of that study's levels are settled.", "At a charge of −2, it has 4 O at 2.09 to 2.32 Å, where Ge had 4 O at 1.76 Å, and lies 0.6 Å off the site. At a charge of −1, with one unpaired electron and 55% of the atoms' spin on one O, it has 4 O at 2.04 to 2.37 Å, where Ge had 4 O at 1.76 Å, and lies 0.7 Å off the site. At a charge of +1, with one unpaired electron and 88% of the atoms' spin on three O, it has 3 O at 2.03 to 2.32 Å, where Ge had 4 O at 1.76 Å (of which 1 O is now 2.71 Å away), and lies 0.7 Å off the site, and one O atom has moved 1.5 Å off its site, and two O have formed a bond of 1.42 Å. At a charge of +3, with one unpaired electron and 59% of the atoms' spin on two O, it has 3 O at 2.01 to 2.28 Å, where Ge had 4 O at 1.76 Å (of which 1 O is now 2.75 Å away), and lies 0.6 Å off the site, and one O atom has moved 1.7 Å off its site, and two O have formed a bond of 1.35 Å.", "At a charge of +1, HSE06 leaves a force of 2.4 eV/Å, net of any in the perfect cell, on an atom, so that state might gain up to some tenths of an eV by relaxing. At a charge of +3 a carrier has a wide orbital, which in so small a cell gains up to 0.16 eV too much by exchange with itself, so it may be bound that much less.", "That near the valence-band top, and at so high a charge, (+3/+1) may not lie in the gap at all, given the error of the correction for the cell's size.", "The remaining notes are on the crystal's structure and ground state.", "Learned potentials relaxed some other structures of this formula and put them higher, and DFT didn't calculate them, so one may still be lower."], "on_the_method": {"known_error": "This sort of defect wasn't checked systematically, but donors' levels deeper than 0.1 eV were 0.3 eV from measured ones on average, and anion vacancies' 0.5 eV."}}, "run_times": {"this_property": ["Our DFT code, r²SCAN single point, 2 runs (14 atoms): 8 s (45 k-points) and 15 s (6×6×6 k-mesh) on 4 vCPUs (AMD EPYC).", "Our DFT code, r²SCAN single point with band energies, 3 runs (14 atoms): from 8 s (45 k-points, bands at 12 k-points) to 14 s (45 k-points, bands at 58 k-points) on 4 vCPUs (AMD EPYC), summing to 33 s.", "Our DFT code, HSE06 single point with band energies (14 atoms, 105 k-points, bands at 3 k-points): 2.0 min on 16 vCPUs (AMD EPYC).", "Our DFT code, r²SCAN DFPT Γ-point phonons, permittivity and Born charges with their ground state (14 atoms, 5×5×5 k-mesh, further k-points of its own for the field's response): 86 s on 16 vCPUs (AMD EPYC).", "pydefect, finite-size charge corrections, 49 runs: 1 to 4 s each on 4 vCPUs, summing to 1.8 min.", "Its runs, timed or not, include those on the perfect crystal, and the semilocal search for the defect's structures."]}}